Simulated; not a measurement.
{"formula": "La6Ag2Zn", "space_group": "P-3m1", "property": "electric field gradients and quadrupole couplings", "method": {"name": "r²SCAN", "program": "dft", "known_error": "In our tests on 74 crystals, 83 quadrupole couplings of various elements lay typically 10% from the measured ones, and within 25% four times in five, though small ones can be far off."}, "notes": ["The gradients are for atoms at rest. Vzz is the tensor's principal value of largest size. A coupling is the size of eQVzz/h, for the isotope's tabulated quadrupole moment Q (Stone, IAEA, INDC(NDS)-0833, 2021). A site's number counts its element's sites in the structure's order."], "caution": "Some of these results are doubtful; see the notes after them.", "structure": {"cell": {"a": 5.531, "c": 10.362}, "sites": [["La", "2c", 0, 0, 0.3139], ["La", "2d", "1/3", "2/3", 0.1101], ["La", "2d", "1/3", "2/3", 0.4974], ["Ag", "2d", "1/3", "2/3", 0.8017], ["Zn", "1a", 0, 0, 0]], "relaxed_in": "r²SCAN", "starting_structure": "a calculated one from the Alexandria database"}, "values": {"sites": {"La1": {"Vzz_1e21_V_per_m2": -6.4, "asymmetry": 0.0, "Vzz_axis": "along c (towards a neighbouring Zn)", "isotope": "139La", "quadrupole_coupling_size_MHz": 31.9, "highest_NQR_line_MHz": 6.83}, "La2": {"Vzz_1e21_V_per_m2": 2.58, "asymmetry": 0.0, "Vzz_axis": "along c (towards a neighbouring Ag)", "isotope": "139La", "quadrupole_coupling_size_MHz": 12.9, "highest_NQR_line_MHz": 2.76}, "La3": {"Vzz_1e21_V_per_m2": -12.8, "asymmetry": 0.0, "Vzz_axis": "along c (towards a neighbouring Ag)", "isotope": "139La", "quadrupole_coupling_size_MHz": 63.8, "highest_NQR_line_MHz": 13.7}, "Ag": {"Vzz_1e21_V_per_m2": 1.92, "asymmetry": 0.0}, "Zn": {"Vzz_1e21_V_per_m2": 1.73, "asymmetry": 0.0, "isotope": "67Zn", "quadrupole_coupling_size_MHz": 5.09, "highest_NQR_line_MHz": 1.53}}}, "ground_state": {"method": "r²SCAN", "program": "dft", "energy_above_hull_meV_per_atom": 59, "magnetic_order": "none"}, "notes_on_the_results": {"notes": ["At Ag and Zn, a coarser mesh of k-points may change the gradient by up to a quarter, or by 0.04 × 10²¹ V/m² where it is small."]}, "run_times": {"this_property": ["r²SCAN single point with electric field gradients, 2 runs (9 atoms): 17 s (882 k-points) and 28 s (1,800 k-points) on 16 vCPUs."]}}